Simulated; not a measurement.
{"formula": "Ti2IrAu2", "space_group": "Cmmm", "property": "magnetic moments under pressure", "method": {"name": "r²SCAN, from cells of slightly less and more volume with the shape and atoms relaxed, at 0 K", "program": "dft", "known_error": "In our tests of r²SCAN on three strongly magnetic metals, the net moment's fall with pressure was within 12% of the measured one in two of them, but three times too small in YFe₂, and in 29 crystals whose d ln m/d ln V was 1 or more, another meta-GGA found no magnetic order in half, and typically differed by a factor of two in the rest."}, "notes": ["The values leave out spin–orbit coupling.", "The remaining notes are on the crystal's structure and ground state.", "r²SCAN can give a metal moments that are too large, or that the real one lacks, and can choose the wrong order."], "caution": "Some of these results are doubtful; see the notes after them.", "values": {"log_moment_slope_with_log_volume": 1.12, "hydrostatic_bulk_modulus_GPa": 163}, "structure": {"cell": {"a": 2.895, "b": 19.839, "c": 2.891}, "sites": [["Ti", "4i", 0, 0.0882, 0], ["Ir", "2c", 0.5, 0, 0.5], ["Au", "4j", 0, 0.3128, 0.5]], "relaxed_in": "r²SCAN", "starting_structure": "a calculated one from the Alexandria database"}, "ground_state": {"method": "r²SCAN", "program": "dft", "energy_above_hull_meV_per_atom": 93, "magnetic_order": "antiferromagnetic"}, "notes_on_the_results": {"notes": ["With 2% less and more volume (steps of 0.02 in ln V), and the shape and atoms relaxed, in the same magnetic order, the pressure changes by +3.44 and −3.08 GPa, which is a bulk modulus of 163 GPa. Each 1% of volume changes a by 0.32%, b by 0.31% and c by 0.37%.", "The integral of the spin density's size, which is 0.28 μB per atom, changes by −2.24% when squeezed and by +2.24% when stretched, so d ln m/d ln V is 1.12.", "In this method a strain lowers the structure's energy, so it is mechanically unstable, and these results are for it with its symmetry kept."]}, "run_times": {"this_property": ["r²SCAN relaxation in a fixed cell, 6 runs (10 atoms, 572 k-points, spin-polarised): from 38 s (2 steps) to 77 s (4 steps) on 16 vCPUs (Intel Xeon), summing to 5.4 min."]}}